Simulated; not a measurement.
{"formula": "Cu2Nb3Se6", "space_group": "Cmc2_1", "property": "relaxed structure and formation energy", "method": {"name": "r²SCAN", "program": "dft", "known_error": "On compounds other than oxides and halides in our tests, it missed measured formation enthalpies by 0.06 eV per atom and volumes by 1.6% on average. Its competing phases and elements may have used any of our builds. Put on one zero, their energies agreed within 0.13 meV per atom in nine of ten, but about one magnetic run in fifty ended in another state."}, "notes": ["A learned potential took the relaxation's first steps, and DFT finished it. No distortion of lower symmetry was looked for, except any that an order of spins or orbitals brings, so the crystal may be unstable against one.", "The hull is built from a list of measured and predicted phases of these elements, in the same method. Most of those were relaxed by a learned potential and then loosely by DFT, which in a few left the potential's cell as it was.", "In our tests the cohesive energies of 22 transition metals missed by 0.4 eV per atom on average, and a compound carries its elements' errors in proportion.", "The states at the Fermi level are averaged over about 0.1 eV.", "A label such as Cu1 counts that element's sites, in the structure's order.", "The formation energy is relative to fcc Cu, bcc Nb and trigonal Se.", "Our list of phases has no other structure of this formula, so none was compared.", "The relaxed crystal is itself among the listed phases, one from the Materials Project."], "values": {"formation_energy_eV_per_atom": -0.834, "energy_above_hull_meV_per_atom": 4, "cohesive_energy_eV_per_atom": 4.67, "band_gap_eV": 0.0, "states_at_fermi_level_per_eV_per_atom": 0.32, "unenhanced_sommerfeld_coefficient_mJ_per_K2_per_mol_of_atoms": 0.76, "density_g_per_cm3": 6.65, "volume_Å3_per_atom": 19.98, "magnetic_order": "none", "dimensions_of_bonding": 3, "is_polar": true, "nearest_neighbours_Å": {"Cu–Se": 2.32, "Nb–Se": 2.59}, "neighbours": {"Cu1 and Cu2": "4 Se at 2.32 to 2.42 Å and 1 Nb at 2.83 to 2.84 Å [CuSe₄ tetrahedron, angles 94 to 121°]", "Nb1 and Nb2": "6 Se at 2.59 to 2.67 Å, 1 Cu at 2.83 to 2.84 Å and 6 Nb at 3.51 to 3.57 Å [NbSe₆ trigonal prism]", "Nb3": "6 Se (4 at 2.60 and 2 at 2.61 Å) and 6 Nb (2 at 3.51, 2 at 3.53 and 2 at 3.57 Å) [NbSe₆ trigonal prism]", "Se1, Se2, Se3 and Se6": "1 Cu at 2.32 to 2.40 Å and 3 Nb at 2.60 to 2.67 Å", "Se4 and Se5": "2 Cu at 2.41 to 2.42 Å and 3 Nb at 2.59 to 2.66 Å"}, "shortest_distances_of_other_pairs_Å": {"Cu–Cu": 3.53}, "lowest_mixture_of_other_formulas": [{"formula": "Nb5Se8", "space_group": "P6_3/mmc", "share_of_atoms": 0.591, "formation_energy_eV_per_atom": -1.043, "structure_is_by_analogy": true}, {"formula": "Cu3NbSe4", "space_group": "P-43m", "share_of_atoms": 0.364, "formation_energy_eV_per_atom": -0.609, "structure_is_from": "the Materials Project"}, {"formula": "Cu", "share_of_atoms": 0.045}], "energy_above_that_mixture_meV_per_atom": 4}, "structure": {"cell": {"a": 3.532, "b": 18.33, "c": 13.577}, "sites": [["Cu", "4a", 0, 0.0541, 0], ["Cu", "4a", 0, 0.2797, 0.0779], ["Nb", "4a", 0, 0.0568, 0.7914], ["Nb", "4a", 0, 0.2779, 0.2869], ["Nb", "4a", 0, 0.3914, 0.7897], ["Se", "4a", 0, 0.0534, 0.1706], ["Se", "4a", 0, 0.0582, 0.4122], ["Se", "4a", 0, 0.2785, 0.9064], ["Se", "4a", 0, 0.2826, 0.6656], ["Se", "4a", 0, 0.3835, 0.4134], ["Se", "4a", 0, 0.3925, 0.1677]], "relaxed_in": "r²SCAN", "before_relaxation": {"source": "a calculated one from the Materials Project", "space_group": "Cmc2_1", "cell": {"a": 3.544, "b": 18.357, "c": 13.592}, "sites": [["Cu", "4a", 0, 0.0539, 0], ["Cu", "4a", 0, 0.2801, 0.078], ["Nb", "4a", 0, 0.0565, 0.7914], ["Nb", "4a", 0, 0.2782, 0.2868], ["Nb", "4a", 0, 0.3912, 0.7897], ["Se", "4a", 0, 0.0541, 0.1703], ["Se", "4a", 0, 0.0586, 0.4128], ["Se", "4a", 0, 0.2782, 0.9066], ["Se", "4a", 0, 0.2821, 0.6651], ["Se", "4a", 0, 0.3838, 0.4139], ["Se", "4a", 0, 0.393, 0.1672]]}}, "notes_on_the_results": {"notes": ["Through its 4 Se, each Cu shares a face with 1 Nb, and corners with 2 Cu (Cu–Se–Cu 94°) and 9 Nb. Through its 6 Se, Nb1 shares a face with 1 Cu, edges with 6 Nb, and corners with 5 Cu. Through its 6 Se, Nb2 shares a face with 1 Cu, edges with 6 Nb, and corners with 6 Cu. Through its 6 Se, Nb3 shares edges with 6 Nb, and corners with 7 Cu.", "No lower state came from starting with parallel or opposed spins."]}, "run_times": {"relaxation_and_ground_state": ["The learned potential PET-MAD, first guess at the structure, which DFT may not use (22 atoms): 16 s on 4 vCPUs (AMD EPYC).", "r²SCAN single point, 2 runs (22 atoms): 63 s (80 k-points, light settings) and 69 s (20 k-points, spin-polarised) on 4 vCPUs (Intel Xeon).", "r²SCAN single point, 9 runs: from 17 s (22 atoms, 80 k-points, spin-polarised, light settings) to 1.9 min (44 atoms, 40 k-points, spin-polarised, light settings) on 16 vCPUs, summing to 6.7 min.", "r²SCAN relaxation (22 atoms, 135 k-points, 6 steps): 2.1 min on 16 vCPUs (Intel Xeon).", "r²SCAN single point with band energies (22 atoms, 135 k-points, bands at 122 k-points): 1.8 min on 16 vCPUs (Intel Xeon).", "Together these used 3.0 vCPU-hours."]}}